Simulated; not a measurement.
{"formula": "Mg2SnS4", "space_group": "Pnma", "property": "effective masses", "method": {"name": "r²SCAN without spin–orbit coupling or phonons, as the bare bands' conductivity masses, averaged over each edge's carriers at 300 K", "program": "The DFT code and BoltzTraP2 26.3.1", "known_error": "In our tests against HSE06 with spin–orbit coupling, r²SCAN's mean masses were 8% off for the electrons of 12 semiconductors and 13% off for the holes of nine, which were mostly too light."}, "notes": ["A carrier's mass is the harmonic mean over directions.", "The distance to the next band is the least at one k-point, among the states within 0.1 eV of the edge.", "Spin–orbit coupling on its heavy atoms can change the masses markedly.", "Coordinates of k are in the reciprocal axes of the conventional cell.", "The remaining notes are on the crystal's structure and ground state.", "The gap in r²SCAN is typically 20 to 30% too narrow, by our tests."], "caution": "Some of these results are doubtful; see the notes after them.", "values": {"electron_mass_mₑ": 0.77, "electron_masses_by_direction_mₑ": {"along c": 0.57, "along b": 0.59, "along a": 2.4}, "electron_density_of_states_mass_mₑ": 1.6, "effective_density_of_conduction_states_at_300_K_per_cm3": 4.9e+19, "conduction_bottom_at": "near k = (0, 0, 0.33)", "distance_to_the_next_conduction_band_eV": 0.0, "hole_mass_mₑ": 1.8, "hole_masses_by_direction_mₑ": {"along b": 1.5, "along a": 1.5, "along c": 2.6}, "hole_density_of_states_mass_mₑ": 3.1, "effective_density_of_valence_states_at_300_K_per_cm3": 1.4e+20, "valence_top_at": "Γ", "distance_to_the_next_valence_band_eV": 0.0}, "structure": {"cell": {"a": 13.011, "b": 7.541, "c": 6.242}, "sites": [["Mg", "4a", 0, 0, 0], ["Mg", "4c", 0.2306, 0.25, 0.4987], ["Sn", "4c", 0.41, 0.25, 0.9247], ["S", "4c", 0.0752, 0.25, 0.7511], ["S", "4c", 0.4078, 0.25, 0.3036], ["S", "8d", 0.1683, 0.5041, 0.2428]], "relaxed_in": "r²SCAN", "starting_structure": "a calculated one from the Materials Project"}, "ground_state": {"method": "r²SCAN", "program": "dft", "energy_above_hull_meV_per_atom": 10, "magnetic_order": "none"}, "notes_on_the_results": {"notes": ["HSE06 puts the conduction bottom at Γ, so the electrons' masses may differ from these."]}, "run_times": {"this_property": ["r²SCAN single point with band energies, 6 runs (28 atoms, 18 k-points): from 9 s (bands at 27 k-points) to 46 s (bands at 244 k-points) on 16 vCPUs (AMD EPYC), summing to 3.3 min.", "r²SCAN single point with band energies (28 atoms, 18 k-points, bands at 1 k-point): 16 s on 4 vCPUs (AMD EPYC).", "BoltzTraP2, band interpolation and Boltzmann transport (28 atoms, 10 bands, 491 irreducible k-points): 12 s on 4 vCPUs (AMD EPYC).", "Together these used 54 vCPU-minutes."]}}